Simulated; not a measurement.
{"formula": "Hg(SeH)Br", "space_group": "Cm", "property": "electric field gradients and quadrupole couplings", "method": {"name": "r²SCAN+rVV10", "program": "dft", "known_error": "These runs use's own PAW data, which differ from the ground state's."}, "notes": ["The gradients are for atoms at rest. Vzz is the tensor's principal value of largest size. A coupling is the size of eQVzz/h, for the isotope's tabulated quadrupole moment Q (Stone, IAEA, INDC(NDS)-0833, 2021).", "Spin–orbit coupling is left out, which can move the gradients at and beside Hg. In our tests it moved some heavy elements' by next to nothing, and Bi's in Bi₂Se₃ by over half.", "We haven't compared a gradient at Hg with measurement, so the known error doesn't cover it.", "Our tests had no ²H.", "The remaining notes are on the crystal's structure and ground state.", "The gap in r²SCAN+rVV10 is typically 20 to 30% too narrow, by our tests."], "caution": "Some of these results are doubtful; see the notes after them.", "structure": {"cell": {"a": 7.767, "b": 4.181, "c": 7.368, "beta": 123.69}, "sites": [["Hg", "2a", 0, 0, 0], ["H", "2a", 0.3022, 0, 0.607], ["Se", "2a", 0.2733, 0, 0.7905], ["Br", "2a", 0.3781, 0, 0.3236]], "relaxed_in": "r²SCAN+rVV10", "starting_structure": "a calculated one from the Alexandria database"}, "values": {"sites": {"Hg": {"Vzz_1e21_V_per_m2": 54.4, "asymmetry": 0.11, "Vzz_axis": "at 88° to its shortest bond (to Br)", "isotope": "201Hg", "quadrupole_coupling_size_MHz": 509, "highest_NQR_line_MHz": 255}, "H": {"Vzz_1e21_V_per_m2": 1.36, "asymmetry": 0.03, "isotope": "2H", "quadrupole_coupling_size_MHz": 0.094, "highest_NQR_line_MHz": 0.072}, "Se": {"Vzz_1e21_V_per_m2": -17.6, "asymmetry": 0.94}, "Br": {"Vzz_1e21_V_per_m2": 36.6, "asymmetry": 0.3, "isotope": "79Br", "quadrupole_coupling_size_MHz": 273, "highest_NQR_line_MHz": 139}}}, "ground_state": {"method": "r²SCAN+rVV10", "program": "dft", "energy_above_hull_meV_per_atom": 72, "magnetic_order": "none"}, "notes_on_the_results": {"notes": ["Where the asymmetry is near 1, Vzz's sign and axis say little."]}, "run_times": {"this_property": ["r²SCAN+rVV10 single point with electric field gradients (4 atoms, 405 k-points): 25 s on 4 vCPUs (Intel Xeon)."]}}